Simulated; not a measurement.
{"material": "Si₀.₈₁₂₅Ge₀.₁₈₇₅/Si₀.₀₆₂₅Ge₀.₉₃₇₅ on Si₀.₄₃₇₅Ge₀.₅₆₂₅(001)", "family": "junctions of silicon, germanium and tin", "design": {"substrate": "Si0.4375Ge0.5625", "face": "001", "first": "Si0.8125Ge0.1875", "second": "Si0.0625Ge0.9375"}, "junction": "Si₀.₈₁₂₅Ge₀.₁₈₇₅/Si₀.₀₆₂₅Ge₀.₉₃₇₅ on Si₀.₄₃₇₅Ge₀.₅₆₂₅(001)", "substrate": "Si0.4375Ge0.5625", "face": "001", "method": "VASP. Each layer is strained to the substrate's lattice and relaxed in r²SCAN+rVV10. Its band edges are HSE06's, plus the shift that spin–orbit coupling gives the valence edge in r²SCAN. A superlattice of the two, relaxed in r²SCAN, lines them up. An alloy's conduction edge is the centre of its lowest unfolded valley. Its valence edge comes from the centre of its cell's three top levels, split again by the standard three-band formula, with its parents' calculated splitting under this strain and the cell's own strength of spin–orbit coupling.", "check_against_measurements": {"summary": "Against 19 measured junctions on (001), the barrier for holes missed by 0.10 eV on average, which passed narrowly. Most were measured by only one laboratory each, 17 have pure silicon as one side, and only three differ in tin, by up to 10%. The four barriers for electrons all join silicon to alloys with at most 35% germanium, so those in germanium-rich or tin alloys are unchecked, as are junctions of germanium with its tin alloys, the (110) face and the gaps.", "properties": {"barrier for holes": {"bar": "met", "least_change_taken_as_resolved": "0.2 eV"}, "barrier for electrons": {"bar": "missed, with only four measured junctions against the six needed, though those were 0.05 eV off on average", "least_change_taken_as_resolved": "0.2 eV"}}}, "limits": "The atoms are at rest and the interfaces abrupt. Each layer is taken as coherent and uniform, whether or not it could be grown so. This method's gaps are mostly too small, by up to about 0.3 eV in cubic III–V compounds, 0.5 in cubic II–VI ones and 0.9 in ZnO, so it can close a narrow gap that is really open. Against the centre of the top levels in cells of 256 atoms, in r²SCAN without spin–orbit coupling, an alloy's valence edge was mostly within 0.04 eV, but up to 0.12 too low in alloys of very unlike anions, whose highest, partly localised level lay up to 0.18 above it. The small cell also mixes the valleys, so the conduction edge can lie 0.3 eV above the cell's lowest level, and is then uncertain by about 0.1.", "definition": "A barrier is the step in energy that a carrier meets in passing from the first layer into the second, as the mean of the superlattice's two interfaces. For electrons it is the second layer's conduction edge less the first's, and for holes the first layer's valence edge less the second's.", "barriers_eV": {"HSE06": {"electrons": 0.557, "holes": -0.517}, "HSE06 with spin–orbit coupling": {"electrons": 0.557, "holes": -0.6}}, "alignment_as_calculated": "of type II, with electrons in the first layer and holes in the second, whose edges lie 0.21 eV apart", "first_layer": {"material": "Si0.8125Ge0.1875", "cell": "one special quasirandom structure of 32 atoms", "unstrained_a_by_Vegards_law_A": 5.473, "mean_strain_in_plane_percent": 1.5, "strain_along_growth_axis_percent": -1.31, "mean_tensile_stress_in_plane_GPa": 2.7, "mean_bond_lengths_A": {"Ge–Ge": 2.448, "Si–Ge": 2.404, "Si–Si": 2.371}, "band_gap_eV": {"HSE06": 0.815, "HSE06 with spin–orbit coupling": 0.806}, "HSE06_valleys_above_conduction_edge_eV": {"Δ": [0.27, 0.27, 0.0], "X": [0.36, 0.36, 0.15], "L": [0.91, 0.89, 0.89, 0.91], "Γ": [2.2]}, "splitting_of_top_two_valence_bands_from_its_parents_under_this_strain_eV": 0.167, "small_cells_own_highest_level_above_the_valence_edge_eV": 0.003, "structure_before_relaxing": {"cell_A": [[7.856, 0.0, 0.0], [0.0, 7.856, 0.0], [0.0, 0.0, 10.794]], "symbols": ["Si", "Si", "Si", "Si", "Si", "Si", "Ge", "Si", "Si", "Ge", "Si", "Si", "Si", "Si", "Si", "Si", "Si", "Ge", "Ge", "Si", "Si", "Si", "Si", "Ge", "Si", "Si", "Si", "Si", "Si", "Si", "Si", "Ge"], "positions_A": [[0.0, 0.0, 0.675], [1.964, 0.0, 2.024], [1.964, 1.964, 3.373], [0.0, 1.964, 4.722], [0.0, 0.0, 6.072], [1.964, 0.0, 7.421], [1.964, 1.964, 8.77], [0.0, 1.964, 10.119], [0.0, 3.928, 0.675], [1.964, 3.928, 2.024], [1.964, 5.892, 3.373], [0.0, 5.892, 4.722], [0.0, 3.928, 6.072], [1.964, 3.928, 7.421], [1.964, 5.892, 8.77], [0.0, 5.892, 10.119], [3.928, 0.0, 0.675], [5.892, 0.0, 2.024], [5.892, 1.964, 3.373], [3.928, 1.964, 4.722], [3.928, 0.0, 6.072], [5.892, 0.0, 7.421], [5.892, 1.964, 8.77], [3.928, 1.964, 10.119], [3.928, 3.928, 0.675], [5.892, 3.928, 2.024], [5.892, 5.892, 3.373], [3.928, 5.892, 4.722], [3.928, 3.928, 6.072], [5.892, 3.928, 7.421], [5.892, 5.892, 8.77], [3.928, 5.892, 10.119]]}, "structure_after_relaxing": {"cell_A": [[7.856, 0.0, 0.0], [0.0, 7.856, 0.0], [0.0, 0.0, 10.802]], "symbols": ["Si", "Si", "Si", "Si", "Si", "Si", "Ge", "Si", "Si", "Ge", "Si", "Si", "Si", "Si", "Si", "Si", "Si", "Ge", "Ge", "Si", "Si", "Si", "Si", "Ge", "Si", "Si", "Si", "Si", "Si", "Si", "Si", "Ge"], "positions_A": [[0.023, -0.006, 0.655], [1.957, -0.001, 2.036], [1.961, 1.94, 3.401], [0.025, 1.963, 4.756], [-0.003, -0.008, 6.07], [1.957, -0.029, 7.402], [1.938, 1.968, 8.752], [-0.025, 1.964, 10.137], [-0.025, 3.936, 0.655], [1.956, 3.928, 2.036], [1.961, 5.915, 3.399], [-0.003, 5.891, 4.729], [0.005, 3.935, 6.07], [1.957, 3.956, 7.402], [1.939, 5.888, 8.752], [0.003, 5.893, 10.111], [3.904, -0.007, 0.695], [5.899, -0.029, 2.02], [5.895, 1.99, 3.402], [3.903, 1.963, 4.758], [3.932, -0.008, 6.082], [5.9, -0.001, 7.417], [5.918, 1.96, 8.753], [3.955, 1.964, 10.14], [3.951, 3.937, 0.696], [5.898, 3.957, 2.021], [5.895, 5.868, 3.4], [3.931, 5.891, 4.731], [3.924, 3.935, 6.082], [5.9, 3.928, 7.417], [5.917, 5.896, 8.752], [3.925, 5.892, 10.111]]}}, "second_layer": {"material": "Si0.0625Ge0.9375", "cell": "one special quasirandom structure of 32 atoms", "unstrained_a_by_Vegards_law_A": 5.637, "mean_strain_in_plane_percent": -1.45, "strain_along_growth_axis_percent": 1.04, "mean_tensile_stress_in_plane_GPa": -2.2, "mean_bond_lengths_A": {"Ge–Ge": 2.431, "Si–Ge": 2.392}, "band_gap_eV": {"HSE06": 0.855, "HSE06 with spin–orbit coupling": 0.763}, "HSE06_valleys_above_conduction_edge_eV": {"L": [0.0, 0.0, 0.0, 0.0], "Δ": [0.01, 0.01, 0.24], "X": [0.2, 0.19, 0.37], "Γ": [0.35]}, "splitting_of_top_two_valence_bands_from_its_parents_under_this_strain_eV": 0.104, "small_cells_own_highest_level_above_the_valence_edge_eV": -0.003, "structure_before_relaxing": {"cell_A": [[7.856, 0.0, 0.0], [0.0, 7.856, 0.0], [0.0, 0.0, 11.43]], "symbols": ["Ge", "Si", "Ge", "Ge", "Ge", "Ge", "Ge", "Ge", "Ge", "Ge", "Ge", "Ge", "Ge", "Ge", "Ge", "Ge", "Ge", "Ge", "Ge", "Ge", "Ge", "Ge", "Ge", "Si", "Ge", "Ge", "Ge", "Ge", "Ge", "Ge", "Ge", "Ge"], "positions_A": [[0.0, 0.0, 0.714], [1.964, 0.0, 2.143], [1.964, 1.964, 3.572], [0.0, 1.964, 5.001], [0.0, 0.0, 6.43], [1.964, 0.0, 7.858], [1.964, 1.964, 9.287], [0.0, 1.964, 10.716], [0.0, 3.928, 0.714], [1.964, 3.928, 2.143], [1.964, 5.892, 3.572], [0.0, 5.892, 5.001], [0.0, 3.928, 6.43], [1.964, 3.928, 7.858], [1.964, 5.892, 9.287], [0.0, 5.892, 10.716], [3.928, 0.0, 0.714], [5.892, 0.0, 2.143], [5.892, 1.964, 3.572], [3.928, 1.964, 5.001], [3.928, 0.0, 6.43], [5.892, 0.0, 7.858], [5.892, 1.964, 9.287], [3.928, 1.964, 10.716], [3.928, 3.928, 0.714], [5.892, 3.928, 2.143], [5.892, 5.892, 3.572], [3.928, 5.892, 5.001], [3.928, 3.928, 6.43], [5.892, 3.928, 7.858], [5.892, 5.892, 9.287], [3.928, 5.892, 10.716]]}, "structure_after_relaxing": {"cell_A": [[7.856, 0.0, 0.0], [0.0, 7.856, 0.0], [0.0, 0.0, 11.392]], "symbols": ["Ge", "Si", "Ge", "Ge", "Ge", "Ge", "Ge", "Ge", "Ge", "Ge", "Ge", "Ge", "Ge", "Ge", "Ge", "Ge", "Ge", "Ge", "Ge", "Ge", "Ge", "Ge", "Ge", "Si", "Ge", "Ge", "Ge", "Ge", "Ge", "Ge", "Ge", "Ge"], "positions_A": [[0.028, 0.001, 0.736], [1.969, 0.004, 2.129], [1.964, 1.936, 3.536], [0.005, 1.96, 4.977], [0.0, 0.004, 6.414], [1.968, 0.005, 7.838], [1.992, 1.964, 9.28], [0.004, 1.959, 10.686], [0.0, 3.928, 0.712], [1.969, 3.924, 2.13], [1.968, 5.92, 3.529], [0.006, 5.896, 4.978], [0.005, 3.923, 6.408], [1.968, 3.922, 7.838], [1.965, 5.892, 9.255], [0.004, 5.897, 10.686], [3.9, 0.028, 0.712], [5.887, 0.004, 2.13], [5.892, 1.963, 3.561], [3.923, 1.96, 4.978], [3.928, 0.0, 6.408], [5.888, 0.006, 7.838], [5.864, 1.96, 9.286], [3.924, 1.959, 10.687], [3.927, 3.9, 0.688], [5.887, 3.924, 2.13], [5.888, 5.892, 3.555], [3.922, 5.896, 4.978], [3.924, 3.928, 6.402], [5.888, 3.923, 7.838], [5.891, 5.896, 9.26], [3.924, 5.897, 10.686]]}}, "superlattice_before_relaxing": {"cell_A": [[7.856, 0.0, 0.0], [0.0, 7.856, 0.0], [0.0, 0.0, 33.291]], "symbols": ["Si", "Si", "Si", "Si", "Si", "Si", "Ge", "Si", "Si", "Ge", "Si", "Si", "Si", "Si", "Si", "Si", "Si", "Ge", "Ge", "Si", "Si", "Si", "Si", "Ge", "Si", "Si", "Si", "Si", "Si", "Si", "Si", "Ge", "Si", "Si", "Si", "Si", "Si", "Ge", "Si", "Si", "Si", "Ge", "Ge", "Si", "Si", "Si", "Si", "Si", "Ge", "Si", "Ge", "Ge", "Ge", "Ge", "Ge", "Ge", "Ge", "Ge", "Ge", "Ge", "Ge", "Ge", "Ge", "Ge", "Ge", "Ge", "Ge", "Ge", "Ge", "Ge", "Ge", "Si", "Ge", "Ge", "Ge", "Ge", "Ge", "Ge", "Ge", "Ge", "Ge", "Si", "Ge", "Ge", "Ge", "Ge", "Ge", "Ge", "Ge", "Ge", "Ge", "Ge", "Ge", "Ge", "Ge", "Ge"], "positions_A": [[0.023, 7.85, 0.655], [1.957, 7.855, 2.036], [1.961, 1.94, 3.401], [0.025, 1.963, 4.756], [7.853, 7.848, 6.07], [1.957, 7.827, 7.402], [1.938, 1.968, 8.752], [7.831, 1.964, 10.137], [7.831, 3.936, 0.655], [1.956, 3.928, 2.036], [1.961, 5.915, 3.399], [7.853, 5.891, 4.729], [0.005, 3.935, 6.07], [1.957, 3.956, 7.402], [1.939, 5.888, 8.752], [0.003, 5.893, 10.111], [3.904, 7.848, 0.695], [5.899, 7.827, 2.02], [5.895, 1.99, 3.402], [3.903, 1.963, 4.758], [3.932, 7.848, 6.082], [5.9, 7.855, 7.417], [5.918, 1.96, 8.753], [3.955, 1.964, 10.14], [3.951, 3.937, 0.696], [5.898, 3.957, 2.021], [5.895, 5.868, 3.4], [3.931, 5.891, 4.731], [3.924, 3.935, 6.082], [5.9, 3.928, 7.417], [5.917, 5.896, 8.752], [3.925, 5.892, 10.111], [0.023, 7.85, 11.457], [1.957, 7.855, 12.838], [1.961, 1.94, 14.203], [0.025, 1.963, 15.558], [7.831, 3.936, 11.457], [1.956, 3.928, 12.838], [1.961, 5.915, 14.202], [7.853, 5.891, 15.532], [3.904, 7.848, 11.498], [5.899, 7.827, 12.822], [5.895, 1.99, 14.205], [3.903, 1.963, 15.56], [3.951, 3.937, 11.498], [5.898, 3.957, 12.823], [5.895, 5.868, 14.202], [3.931, 5.891, 15.533], [0.028, 0.001, 16.94], [1.969, 0.004, 18.333], [1.964, 1.936, 19.739], [0.005, 1.96, 21.181], [0.0, 0.004, 22.617], [1.968, 0.005, 24.042], [1.992, 1.964, 25.484], [0.004, 1.959, 26.889], [0.0, 3.928, 16.916], [1.969, 3.924, 18.333], [1.968, 5.92, 19.733], [0.006, 5.896, 21.181], [0.005, 3.923, 22.611], [1.968, 3.922, 24.042], [1.965, 5.892, 25.458], [0.004, 5.897, 26.889], [3.9, 0.028, 16.916], [5.887, 0.004, 18.334], [5.892, 1.963, 19.764], [3.923, 1.96, 21.181], [3.928, 0.0, 22.611], [5.888, 0.006, 24.041], [5.864, 1.96, 25.49], [3.924, 1.959, 26.89], [3.927, 3.9, 16.891], [5.887, 3.924, 18.334], [5.888, 5.892, 19.759], [3.922, 5.896, 21.181], [3.924, 3.928, 22.605], [5.888, 3.923, 24.042], [5.891, 5.896, 25.464], [3.924, 5.897, 26.889], [0.028, 0.001, 28.332], [1.969, 0.004, 29.724], [1.964, 1.936, 31.131], [0.005, 1.96, 32.572], [0.0, 3.928, 28.307], [1.969, 3.924, 29.725], [1.968, 5.92, 31.124], [0.006, 5.896, 32.573], [3.9, 0.028, 28.307], [5.887, 0.004, 29.725], [5.892, 1.963, 31.156], [3.923, 1.96, 32.573], [3.927, 3.9, 28.283], [5.887, 3.924, 29.725], [5.888, 5.892, 31.15], [3.922, 5.896, 32.573]]}, "superlattice_after_relaxing": {"cell_A": [[7.856, 0.0, 0.0], [0.0, 7.856, 0.0], [0.0, 0.0, 33.291]], "symbols": ["Si", "Si", "Si", "Si", "Si", "Si", "Ge", "Si", "Si", "Ge", "Si", "Si", "Si", "Si", "Si", "Si", "Si", "Ge", "Ge", "Si", "Si", "Si", "Si", "Ge", "Si", "Si", "Si", "Si", "Si", "Si", "Si", "Ge", "Si", "Si", "Si", "Si", "Si", "Ge", "Si", "Si", "Si", "Ge", "Ge", "Si", "Si", "Si", "Si", "Si", "Ge", "Si", "Ge", "Ge", "Ge", "Ge", "Ge", "Ge", "Ge", "Ge", "Ge", "Ge", "Ge", "Ge", "Ge", "Ge", "Ge", "Ge", "Ge", "Ge", "Ge", "Ge", "Ge", "Si", "Ge", "Ge", "Ge", "Ge", "Ge", "Ge", "Ge", "Ge", "Ge", "Si", "Ge", "Ge", "Ge", "Ge", "Ge", "Ge", "Ge", "Ge", "Ge", "Ge", "Ge", "Ge", "Ge", "Ge"], "positions_A": [[0.031, 7.851, 0.678], [1.965, 7.854, 2.043], [1.965, 1.94, 3.404], [0.025, 1.964, 4.751], [7.852, 7.848, 6.064], [1.956, 7.827, 7.396], [1.938, 1.969, 8.747], [7.83, 1.965, 10.13], [7.844, 3.935, 0.668], [1.965, 3.929, 2.041], [1.965, 5.915, 3.403], [7.851, 5.891, 4.722], [0.004, 3.935, 6.065], [1.956, 3.957, 7.396], [1.938, 5.888, 8.745], [0.002, 5.892, 10.103], [3.898, 7.852, 0.682], [5.891, 7.831, 2.013], [5.892, 1.992, 3.398], [3.904, 1.964, 4.759], [3.933, 7.848, 6.08], [5.901, 7.855, 7.412], [5.918, 1.96, 8.747], [3.956, 1.965, 10.134], [3.94, 3.933, 0.672], [5.891, 3.953, 2.003], [5.892, 5.866, 3.388], [3.934, 5.891, 4.731], [3.925, 3.935, 6.081], [5.901, 3.928, 7.412], [5.917, 5.896, 8.745], [3.925, 5.892, 10.105], [0.022, 7.849, 11.447], [1.955, 7.854, 12.826], [1.956, 1.939, 14.186], [0.03, 1.958, 15.547], [7.828, 3.936, 11.451], [1.954, 3.929, 12.827], [1.957, 5.916, 14.188], [7.864, 5.897, 15.527], [3.905, 7.848, 11.491], [5.9, 7.823, 12.814], [5.899, 1.983, 14.198], [3.898, 1.958, 15.533], [3.954, 3.937, 11.495], [5.9, 3.96, 12.826], [5.898, 5.874, 14.208], [3.92, 5.896, 15.515], [0.027, -0.005, 16.925], [1.964, -0.006, 18.333], [1.964, 1.934, 19.734], [0.005, 1.96, 21.178], [-0.001, 0.007, 22.621], [1.969, 0.006, 24.046], [1.992, 1.964, 25.49], [0.004, 1.959, 26.898], [0.012, 3.932, 16.9], [1.965, 3.933, 18.342], [1.965, 5.921, 19.744], [0.003, 5.896, 21.188], [0.004, 3.921, 22.615], [1.969, 3.922, 24.046], [1.964, 5.892, 25.465], [0.004, 5.897, 26.898], [3.9, -0.003, 16.918], [5.891, -0.001, 18.332], [5.892, 1.965, 19.757], [3.923, 1.96, 21.178], [3.929, 0.001, 22.613], [5.887, 0.006, 24.046], [5.864, 1.959, 25.496], [3.925, 1.959, 26.897], [3.916, 3.929, 16.892], [5.891, 3.928, 18.323], [5.891, 5.891, 19.758], [3.924, 5.896, 21.183], [3.924, 3.926, 22.607], [5.887, 3.922, 24.046], [5.892, 5.897, 25.471], [3.924, 5.897, 26.898], [0.028, 0.002, 28.342], [1.969, 0.007, 29.738], [1.966, 1.942, 31.147], [0.007, 1.96, 32.598], [-0.002, 3.927, 28.317], [1.97, 3.922, 29.73], [1.972, 5.915, 31.128], [0.012, 5.898, 32.579], [3.9, 0.029, 28.316], [5.886, 0.006, 29.734], [5.89, 1.958, 31.175], [3.922, 1.959, 32.6], [3.93, 3.899, 28.292], [5.886, 3.923, 29.743], [5.884, 5.899, 31.163], [3.915, 5.898, 32.591]]}, "run_times": ["r²SCAN+rVV10 relaxation of a strained layer in VASP, 2 runs (32 atoms): 958 to 1,679 s each on 16 vCPUs (AMD EPYC, Intel Xeon).", "r²SCAN and HSE06 levels of a strained layer in VASP, 2 runs (32 atoms): 1,089 to 8,122 s each on 16 vCPUs (AMD EPYC, Intel Xeon).", "r²SCAN levels of a strained layer, without and with spin–orbit coupling, in VASP, 2 runs (32 atoms): 297 to 901 s each on 16 vCPUs (AMD EPYC, Intel Xeon).", "r²SCAN relaxation of the superlattice in VASP (96 atoms): 489 s on 60 vCPUs (Intel Xeon)."]}